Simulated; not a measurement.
{"fragment": "Si2H6", "formula": "Si2H6", "covered_by": "Cl*, 10 in the cell, or 8.5 a nm²", "face": "CoSi(100)", "about": "Part of a network of reactions for the thermal atomic layer deposition of CoSi on itself. The slab was cut from the crystal at rev-vdW-DF2's lattice (a = 4.419 Å), and is 7.5 Å thick, with its lowest 50% of atoms held and Co and Si outermost. In rev-vdW-DF2 it had the lowest surface energy, by only 1 to 3%, of 29 endings of 6 low-index faces that aren't polar, each in its smallest cell, at chemical potentials midway between those of the film's equilibria with its two neighbouring solids. In rev-vdW-DF2's tests of this slab with Cl, CO and an adatom, a finer k-mesh than the energies' moved an energy of adsorption by up to 0.008 eV (0.5%), a wider cell (where the site was the same) by 0.005 eV (0.3%), and more held layers by 0.01 eV (0.7%), where the percentages are of those energies' mean size. The clean slab has no moment in rev-vdW-DF2, but r²SCAN+rVV10 has a magnetic state that is 20 meV an atom lower, which isn't used.", "method": "Plane-wave PAW DFT in our DFT code. rev-vdW-DF2 made the structures and vibrations, from starts that learned potentials proposed, and r²SCAN+rVV10, optB88-vdW and RPBE are single points on those structures. optB88-vdW is close kin to rev-vdW-DF2, so their agreement shows little. RPBE has no dispersion, so it binds large fragments too weakly, to the slab and to each other. A star marks what is adsorbed. Energies are electronic, with no zero-point energy unless they say so. PET-MAD ran with D3 dispersion. The slab is Co48Si48, with its lowest 48 atoms held, in a cell of 1.17 nm² by 27.5 Å, with a dipole correction. Its k-mesh is 2×2 shifted for structures and 3×3 for energies, which are extrapolated from a Gaussian smearing of 0.2 eV. Each energy had a search for lower electronic states. rev-vdW-DF2's also tested for a magnet, and the other methods have spin only where it found one. In a bond or a structure the slab's atoms are marked (s) and the layer's (l), and z is from the slab's highest atom under the layer alone. Atoms count as bonded within 1.22 times the sum of their covalent radii plus 0.1 Å, and hollows of different stacking aren't told apart. Wavenumbers are with the slab held still, so by the reduced mass the stretch of a bond to one of its atoms is too low, by up to about half where that atom is much the lighter. The layer is held still too, so the stretch of a heavy atom's bond to one of its light atoms can be several times too low. The layer's copies are spectators, and whatever the equation names is added to them. Every structure has that same count, which stay whole on the slab but are arranged anew, and its energy is taken against the layer alone, as its own search arranged it, which needn't be the lowest way. What is added can squeeze the spectators into the rest of a small cell, which can cost more than on a wide face at this coverage. Only a metal atom that is added, bare or in a complex, may bond to spectators, and not if one of its ligands is their like. Any other bond to one counts as another species, and so as another step. Whether such a layer would form, or last at a process's temperature, isn't tested here.", "the_layer_alone_in_rev-vdW-DF2": {"copies_by_their_bonds": {"Cl to 1 Co and 1 Si": 8, "Cl to 1 Si": 2}, "it_rebuilds_the_face": "It moves atoms of the slab by up to about 1.1 Å."}, "known_errors": ["Against 9 binding energies of H, O and small molecules on Ru, Rh and Ir, derived from measurements, the mean absolute error was 0.33 eV (29% of the mean size) in rev-vdW-DF2, 0.49 (43%) in r²SCAN+rVV10, 0.33 (29%) in optB88-vdW and 0.29 (25%) in RPBE. In rev-vdW-DF2, all of them were too strong. RPBE's error is mostly that of NH₃ and two alkanes, which it binds too weakly or not at all. In rev-vdW-DF2, 7 differences between them of over 0.2 eV (0.61 on average) were 25% off, and 100% had the right sign. So rev-vdW-DF2 missed our pass mark (0.2 eV and 25%, with differences under 50% off and 85% right in sign). Trends between faces are barely tested. No measured case had a halogen, a precursor or a large ligand, or was on Mo or a compound.", "That check is of clean faces. Among spectators only two values were checked, water's binding among O on Ru and CO's barrier to burning among O on Rh (with 0.44 of a layer, against the measured 0.5), and the mean absolute error was 0.18 eV (20% of the mean size) in rev-vdW-DF2, 0.33 (37%) in r²SCAN+rVV10, 0.18 (21%) in optB88-vdW and 0.27 (30%) in RPBE. These are too few for a pass.", "A lower arrangement may exist. A fragment that is no step's reactant has seldom had such a start.", "Of 161 random states and tops on covered faces, a search twice as long from another seed found one lower by over 0.1 eV for 29 (18%), by 1.12 eV at most, and only a higher one for 25. It found one for 1 of the 2 that had none.", "In 14 random cases with no spin in the narrower cells, VASP's r²SCAN+rVV10 gave the saddles' heights over their two ends within 0.008 eV of this program's on average (1.0% of their mean size), and 0.04 eV at worst."], "search": "The learned potential PET-MAD relaxed 112 starts, and then 96 changes to the lowest. The starts brought the free molecule down onto the layer or into a hole in it, or took its poses from the clean face, so a lower form may lie behind a barrier. Some were set aside, as a spectator rose out of contact with the slab (15 starts); it bonded to a spectator (11 starts); one of the slab's atoms left its site (2 starts). Another learned potential relaxed the lowest again. DFT relaxed 5 of the proposed structures.", "reaction": "Si2H6(g) → Si2H6*", "its_energy_eV": {"covered": {"rev-vdW-DF2": -0.3, "r²SCAN+rVV10": -0.29, "optB88-vdW": -0.41, "RPBE": 0.18, "range": "0.59 eV, 200% of their mean size (0.12 eV without RPBE)", "signs": "differ, but only by RPBE's"}, "clean": {"rev-vdW-DF2": -2.26, "r²SCAN+rVV10": -2.67, "optB88-vdW": -2.06, "RPBE": -1.33}}, "rise_from_the_clean_face_eV": {"rev-vdW-DF2": 1.96, "r²SCAN+rVV10": 2.38, "optB88-vdW": 1.65, "RPBE": 1.51, "range": "0.87 eV, 46% of their mean size (0.73 eV without RPBE)", "signs": "agree"}, "in_rev-vdW-DF2": {"bonded": "it lies clear of the slab", "bonded_on_the_clean_face": "Si to 1 Co and 1 Si (×2); H to 1 Co (×2)", "bonds_to_the_slab_Å": "none, and the nearest contact is 3.97 Å", "own_bonds_Å": {"Si1–H2": 1.49, "Si1–H3": 1.49, "Si1–H4": 1.49, "Si1–Si5": 2.35, "Si5–H6": 1.49, "Si5–H7": 1.49, "Si5–H8": 1.5}, "bader_charge_e": 0.01, "bader_charges_e": {"Si1": 1.95, "H2": -0.65, "H3": -0.64, "H4": -0.64, "Si5": 1.93, "H6": -0.65, "H7": -0.64, "H8": -0.65}, "work_function_eV": {"the_layer_alone": 5.66, "with_it": 5.66}, "wavenumbers_cm-1": "35 40 50 56 69 95 161 359 366 418 608 612 811 889 910 911 925 926 2141 2148 2151 2158 2161 2177", "to_the_nearest_spectators_Å": ["H3–Cl(l) 3.01", "H7–Cl(l) 3.07", "H3–Cl(l) 3.15"], "structure_Å": "Si1 0.00 0.00 4.21; H2 1.09 -0.41 5.14; H3 0.47 -0.22 2.81; H4 -1.19 -0.86 4.46; Si5 -0.53 2.26 4.54; H6 -0.94 2.49 5.96; H7 -1.65 2.68 3.65; H8 0.66 3.12 4.24; Cl(l) -0.04 -2.66 1.12; Cl(l) -3.70 2.52 1.37; Cl(l) 3.25 -0.80 1.44"}, "notes": ["Si2H6* is bound differently on the clean face (Si to 1 Co and 1 Si (×2); H to 1 Co (×2)), so the two faces' values are of unlike states."], "doubts": ["Some of these results are doubtful; see the notes after them."], "notes_on_the_results": {"doubts": ["Si2H6*, with the layer, moves an atom of the slab by about 1.14 Å, so it doesn't simply lie on the face as that was cut.", "On PET-MAD 18 of 112 starts of Si2H6* broke up, so it may split where it reaches the slab, as most of those starts put it in a ready hole in the layer. Its state is only the lowest that stayed whole.", "In rev-vdW-DF2 1 of 3 starts of Si2H6* on the clean face didn't stay as they were. The lowest of those became SiH3SiH2* + H*, 0.05 eV above the given state, which may be short-lived.", "On PET-MAD 16 of 40 starts of Si2H6* on the clean face broke up, so it may split as it lands. Its state is only the lowest that stayed whole."]}, "run_times": ["a search for a fragment's layers with the learned potential PET-MAD (114 atoms): 3,923 s on 16 vCPUs (AMD EPYC).", "anneals by molecular dynamics, and relaxations with a learned potential, and not DFT (106 atoms): 85 s on one shared H100.", "relaxations with a learned potential, and not DFT, 2 runs (106 to 114 atoms): 1 to 2 s each on one shared H100.", "rev-vdW-DF2 relaxation of a slab in our DFT code, 9 runs (106 to 114 atoms): 100 to 521 s each on 16 vCPUs (AMD EPYC, Intel Xeon).", "rev-vdW-DF2 single point on a slab in our DFT code, with a search for lower electronic states, 5 runs (106 to 114 atoms): 41 to 1,283 s each on 16 vCPUs (AMD EPYC).", "a search for a fragment's poses with the learned potential PET-MAD (104 atoms): 581 s on 16 vCPUs (AMD EPYC).", "a search for a fragment's poses among spectators with the learned potential PET-MAD (114 atoms): 1,603 s on 16 vCPUs (AMD EPYC).", "r²SCAN+rVV10 single point on a slab in our DFT code, with a search for lower electronic states, 3 runs (106 to 114 atoms): 150 to 275 s each on 16 vCPUs (AMD EPYC).", "optB88-vdW single point on a slab in our DFT code, with a search for lower electronic states, 3 runs (106 to 114 atoms): 48 to 95 s each on 16 vCPUs (AMD EPYC).", "RPBE single point on a slab in our DFT code, with a search for lower electronic states, 3 runs (106 to 114 atoms): 65 to 173 s each on 16 vCPUs (AMD EPYC, Intel Xeon).", "rev-vdW-DF2 force constants of an adsorbate by finite differences in our DFT code, 2 runs (114 atoms): 589 to 1,561 s each on 16 vCPUs (AMD EPYC, Intel Xeon).", "rev-vdW-DF2 relaxation with a molecule's height held in our DFT code, with the learned potential PET-MAD choosing the steps, 2 runs (114 atoms): 139 to 176 s each on 16 vCPUs (AMD EPYC)."]}